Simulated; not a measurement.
{"formula": "C12H12N2O5SZn", "space_group": "P-1", "property": "refractive index and optical absorption", "method": {"name": "r²SCAN+rVV10 by independent particles, moved to HSE06's gap, without excitons, local fields, phonons or spin–orbit coupling", "program": "dft", "known_error": "In our tests on three crystals of molecules or rare-gas atoms the refractive index was 6 to 9% too high, partly because their relaxed cells are denser than the measured ones."}, "notes": ["Local fields, which are strong in a molecule or a molecular ion, would lower the index most along its bonds, and can halve the birefringence, though they hardly changed a carbonate's.", "The onsets rest on HSE06's gap, which is too narrow in such crystals, and leave out excitons, which lower a real edge and so take back much of that error, or reverse it. In our two tests, that gap lay 0.3 and 0.4 eV above the measured edge of absorption.", "Coordinates of k are in the reciprocal axes of the conventional cell.", "The remaining notes are on the crystal's structure and ground state.", "In a crystal of molecules, the gap in r²SCAN+rVV10 was typically 35 to 45% narrower than by G₀W₀ in our tests."], "caution": "The crystal's structure or ground state is in some doubt; see the notes after the results.", "values": {"refractive_index_at_long_wavelengths": 1.83, "electronic_permittivity": 3.35, "refractive_index_at_589_nm": 1.9, "refractive_index_at_589_nm_by_polarisation": {"nearly perpendicular to the bc plane": 1.57, "at 37° from b": 1.95, "at 12° from c": 2.12}, "birefringence_at_long_wavelengths": 0.466, "birefringence_at_589_nm": 0.552, "abbe_number": 16, "onset_of_direct_absorption_at_1_per_μm_eV": 3.42, "onset_above_band_gap_eV": 0.06, "onset_of_direct_absorption_at_10_per_μm_eV": 4.03, "direct_absorption_at_589_nm_per_μm": 0, "efficiency_of_an_ideal_solar_cell_0.5_μm_thick_by_direct_absorption_percent": 1.1}, "structure": {"cell": {"a": 6.936, "b": 10.091, "c": 10.332, "alpha": 65.42, "beta": 79.66, "gamma": 76.09}, "sites": [["N", "2i", 0.2096, 0.2679, 0.1775], ["N", "2i", 0.2185, 0.3292, 0.4067], ["H", "2i", 0.1249, 0.0223, 0.7856], ["H", "2i", 0.1036, 0.9482, 0.9516], ["H", "2i", 0.1983, 0.1206, 0.0903], ["H", "2i", 0.2172, 0.2619, 0.6233], ["H", "2i", 0.2282, 0.3018, 0.8399], ["H", "2i", 0.2597, 0.5092, 0.6067], ["H", "2i", 0.2567, 0.5631, 0.7921], ["H", "2i", 0.2836, 0.7139, 0.3689], ["H", "2i", 0.2958, 0.7419, 0.891], ["H", "2i", 0.3088, 0.7964, 0.1033], ["H", "2i", 0.3946, 0.0634, 0.8455], ["H", "2i", 0.4385, 0.9221, 0.2778], ["Zn", "2i", 0.1355, 0.1521, 0.3961], ["C", "2i", 0.2099, 0.2339, 0.0666], ["C", "2i", 0.228, 0.3371, 0.9255], ["C", "2i", 0.2293, 0.3542, 0.5211], ["C", "2i", 0.2316, 0.4059, 0.1538], ["C", "2i", 0.2362, 0.4386, 0.2757], ["C", "2i", 0.2465, 0.4788, 0.8997], ["C", "2i", 0.2539, 0.4917, 0.5112], ["C", "2i", 0.251, 0.5168, 1.0155], ["C", "2i", 0.2607, 0.5809, 0.2557], ["C", "2i", 0.2672, 0.6058, 0.379], ["C", "2i", 0.2757, 0.6596, 0.9988], ["C", "2i", 0.2807, 0.6908, 0.1141], ["O", "2i", 0.1297, 0.0382, 0.8729], ["O", "2i", 0.1357, 1.0044, 0.6274], ["O", "2i", 0.1558, 0.7698, 0.6088], ["O", "2i", 0.3336, -0.0369, 0.432], ["O", "2i", 0.5207, 0.0979, 0.8086], ["S", "2i", 0.286, 0.8798, 0.5942]], "relaxed_in": "r²SCAN+rVV10", "starting_structure": "a measured one from the Crystallography Open Database"}, "ground_state": {"method": "r²SCAN+rVV10", "program": "dft", "energy_above_hull_meV_per_atom": 204, "magnetic_order": "none"}, "notes_on_the_results": {"notes": ["Every transition is moved up by 1.00 eV, which makes the least direct gap 3.42 eV, as in HSE06. The band gap in HSE06 is 3.36 eV, and without phonons nothing is absorbed between the two.", "The transition across r²SCAN+rVV10's least direct gap, at the zone-boundary point k = (0.5, 0.5, 0), is forbidden or nearly so: its Kane energy 2|p|²/m is under 0.01 eV. The first transition at that point whose mean Kane energy is 1 eV or more lies 1.03 eV higher.", "Some polarisation reaches 1 per μm at 3.42 eV, and at 3.72 eV all of them do, a spread of 0.30 eV. The first polarisation lies at 39° from a and the last at 33° from c, 68° apart. In between, the strongest absorption falls back to 0.70 per μm, at 3.58 eV.", "Up to 10 eV, the mean ε₂, smoothed by 0.1 eV, has peaks of 5.1 at 4.9 eV, 2.3 at 6.2 eV, 1.7 at 7.5 eV and 2.5 at 8.2 eV.", "The remaining notes are on the crystal's structure and ground state.", "The crystal's relaxation moved far from the starting structure.", "Its volume ends 8% smaller and its cell's a ends 8% shorter than in the measured structure from which it began. The calculation leaves out thermal and zero-point expansion."]}, "run_times": {"this_property": ["HSE06 single point with band energies (66 atoms, 18 k-points, bands at 6 k-points): 60 s on 32 vCPUs (Intel Xeon).", "r²SCAN+rVV10 single point with independent-particle optics (66 atoms, 36 k-points, 274 bands, k·p interpolation between the k-points): 31 s on 16 vCPUs (AMD EPYC).", "r²SCAN+rVV10 single point with independent-particle optics (66 atoms, 36 k-points, 1 k-point for the optics, 85 empty bands): 75 s on 16 vCPUs (Intel Xeon).", "Together these used 60 vCPU-minutes."]}}